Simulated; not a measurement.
{"formula": "Ba2ZnSi2O7", "space_group": "C2/c", "property": "point defect", "of": {"defect": "Al on Zn's site"}, "method": {"name": "r²SCAN supercell at one k-point, searched from several starting structures in PBEsol, corrected for its size, and set against HSE06's band edges", "program": "VASP 6.6.1, with our DFT code for the band edges and the permittivity, and pydefect 0.10.1 for the correction"}, "notes": ["Charges from +1 to −1 were calculated, in a supercell of 72 atoms whose images lie 9.6 Å apart. There, at one mean-value k-point, away from Γ, VASP relaxed twelve defect structures with PBEsol, and then, with r²SCAN, the best at each charge that the defect held. A relaxation stops, often at its first step in the second functional, once it is predicted to gain under 4 meV more in the first or 8 meV in the second, and that gain is counted. One that runs out of steps may have up to 50 meV left. The size correction (after Kumagai and Oba) uses a static permittivity of 7.6 to 9.8 by axis.", "The remaining notes are on the crystal's structure and ground state.", "The gap in r²SCAN is typically 20 to 30% too narrow, by our tests."], "caution": "Some of these results are doubtful; see the notes after them.", "values": {"host_band_gap_eV": 5.92, "stable_charges": [1, -1], "further_charges_may_be_stable": true, "transition_levels": [{"charges": "+1/-1", "above_valence_band_eV": 5.64, "below_conduction_band_eV": 0.27}], "formation_energy_with_fermi_level_at_valence_band_top_eV": {"+1": -3.7, "-1": 7.58}, "formation_energy_with_fermi_level_in_mid_gap_eV": -0.75, "growth_for_these_energies": {"favours_the_defect": "most", "chemical_potentials_from_elements_at_0_K_eV": {"Al": -3.07, "Zn": 0.0}, "in_equilibrium_with": ["elemental Zn", "solid BaSiO₃ from the Materials Project", "solid Ba₂SiO₄ from the Materials Project", "solid BaAl₂Si₂O₈ from the Materials Project"]}}, "structure": {"cell": {"a": 8.44, "b": 10.74, "c": 8.448, "beta": 111.07}, "sites": [["Ba", "8f", 0.2263, 0.0424, 0.4738], ["Zn", "4e", 0, 0.7416, 0.25], ["Si", "8f", 0.1141, 0.2816, 0.1371], ["O", "4e", 0, 0.3333, 0.25], ["O", "8f", 0.0286, 0.3525, 0.9555], ["O", "8f", 0.1093, 0.1323, 0.1322], ["O", "8f", 0.199, 0.1573, 0.7649]], "relaxed_in": "r²SCAN", "starting_structure": "a measured one from the Crystallography Open Database"}, "ground_state": {"method": "r²SCAN", "program": "our DFT code", "energy_above_hull_meV_per_atom": 0, "magnetic_order": "none"}, "notes_on_the_results": {"notes": ["Aligned by the mean electrostatic potential, HSE06's valence-band top lies 0.87 eV below r²SCAN's, and its conduction-band bottom 0.30 eV above r²SCAN's, whose gap is 4.74 eV with the supercell's settings. Unless it is said below, a deep level stays put while those edges move, so its depth changes by that edge's shift.", "The level (+1/−1) takes more than one electron at once, but there the charge 0 lies 0.02 eV higher with its electron self-trapped (and its self-interaction taken out), so near that a negative U isn't shown.", "At a charge of +1, it has 4 O at 1.77 Å, where Zn had 4 O at 1.96 Å. At a charge of −1, it has 4 O at 1.75 to 1.94 Å, where Zn had 4 O at 1.96 Å, and lies 0.3 Å off the site, and one O atom has moved 1.3 Å off its site.", "The following capture's numbers are only for information, and aren't settled, since one of its two states is never stable. At a charge of 0 the defect can capture a hole from the valence-band top, which frees 5.66 eV. The atoms then move, by 1.6 amu^½ Å in mass-weighted distance, and give 0.73 eV to phonons, so the emission peaks at 4.93 eV. Of that relaxation, 0.37 eV is the correction for the cell's size, mostly for the ions' polarisation beyond it. The motion and its forces are only those within the cell. By the forces that set off that motion, the phonons' mean energy is 66 meV, and so the Huang–Rhys factor is 11. That makes the band 0.52 eV wide at half its height in the cold, and 0.56 eV at 300 K. The two states' parabolas cross 8.3 eV up, which is the classical barrier to capture without light. Any error in HSE06's gap passes into these energies. This capture is at the level (+1/0), 5.66 eV above the valence-band top and 0.25 eV below the conduction-band bottom. That isn't among the levels above, since the state at a charge of 0 misses being stable by 0.02 eV where it comes nearest. In that state the electron traps itself. 29% of its orbital is on one Ba, with 26% on another Ba nearby. The first Ba's 8 bonds to O, of 2.67 to 2.94 Å, lengthen by between 0.01 and 0.07 Å. Farther out, two O at 3.80 to 3.95 Å move most, by 0.08 to 0.11 Å.", "With the Fermi level at the valence-band top, the formation energy is 1.96 eV at a charge of 0. By these runs that charge is never stable.", "O₂ is taken as no richer than at 1000 K and 1 bar, and all else is at 0 K. With the Fermi level less than 3.70 eV above the valence-band top its energy is below zero, so it would form until it had pushed the Fermi level back.", "Only the nearest neighbours are listed, so longer bonds may be left out. HSE06 often makes so wide a gap too narrow, by a few tenths of an eV or, in the widest, by over 2 eV, so levels may lie further from one edge or both than is given, and one just inside the true gap may be missed. The edges' error also passes into the formation energies of charged states, and of those with a shallow or localised carrier."], "on_the_method": {"known_error": "Twenty donors' levels were 0.15 eV from measured ones on average, but the seven deeper than 0.1 eV were 0.4 off and the worst 1.4; formation energies were 0.5 eV off for Schottky and Frenkel pairs, nearly all in halides, and a like calculation of neutral oxygen vacancies was 0.8 eV off."}}, "run_times": {"this_property": ["Our DFT code, r²SCAN single point (24 atoms, 30 k-points): 13 s on 4 vCPUs (AMD EPYC).", "Our DFT code, HSE06 single point with band energies (24 atoms, 18 k-points, bands at 1 k-point): 77 s on 16 vCPUs (AMD EPYC).", "Our DFT code, r²SCAN single point with band energies (24 atoms, 63 k-points, bands at 4 k-points): 9 s on 16 vCPUs (AMD EPYC).", "Our DFT code, r²SCAN DFPT Γ-point phonons, permittivity and Born charges with their ground state (24 atoms, 30 k-points, further k-points of its own for the field's response): 55 s on 16 vCPUs (Intel Xeon).", "pydefect, finite-size charge corrections, 18 runs: 2 to 4 s each on 4 vCPUs (AMD EPYC), summing to 55 s.", "Its runs, timed or not, include those on the perfect crystal, and any on an element, but not those behind its hull of competing phases."]}}